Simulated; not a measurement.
{"formula": "HfZr2Sn4Sb2", "space_group": "C2", "property": "electric field gradients and quadrupole couplings", "method": {"name": "r²SCAN", "program": "dft", "known_error": "In our tests on 74 crystals, 83 quadrupole couplings of various elements lay typically 10% from the measured ones, and within 25% four times in five, though small ones can be far off."}, "notes": ["The gradients are for atoms at rest. Vzz is the tensor's principal value of largest size. A coupling is the size of eQVzz/h, for the isotope's tabulated quadrupole moment Q (Stone, IAEA, INDC(NDS)-0833, 2021). A site's number counts its element's sites in the structure's order.", "Spin–orbit coupling is left out, which can move the gradients at and beside Hf, Sn and Sb. In our tests it moved some heavy elements' by next to nothing, and Bi's in Bi₂Se₃ by over half.", "The remaining notes are on the crystal's structure and ground state.", "r²SCAN puts grey tin, the reference for Sn, about 0.1 eV per atom too far below white tin, the metal (against the real difference in Mehl et al., arXiv:2010.07168). So a metal's formation energy can be about 0.1 eV too high for each Sn atom, as our fit to measured intermetallics also finds, with a wide scatter. That changes its energy above the hull only where elemental Sn is a competing phase."], "caution": "Some of these results are doubtful; see the notes after them.", "values": {"sites": {"Hf": {"Vzz_1e21_V_per_m2": -2.34, "asymmetry": 0.12, "isotope": "177Hf", "quadrupole_coupling_size_MHz": 190, "highest_NQR_line_MHz": 40.7}, "Zr": {"Vzz_1e21_V_per_m2": -2.1, "asymmetry": 0.24, "isotope": "91Zr", "quadrupole_coupling_size_MHz": 8.93, "highest_NQR_line_MHz": 2.65}, "Sn1": {"Vzz_1e21_V_per_m2": -10.7, "asymmetry": 0.82}, "Sn2": {"Vzz_1e21_V_per_m2": -14.9, "asymmetry": 0.88}, "Sn3": {"Vzz_1e21_V_per_m2": -15.6, "asymmetry": 0.53}, "Sb": {"Vzz_1e21_V_per_m2": 14.6, "asymmetry": 0.99, "isotope": "121Sb", "quadrupole_coupling_size_MHz": 192, "highest_NQR_line_MHz": 50.8}}}, "structure": {"cell": {"a": 5.547, "b": 9.64, "c": 7.617, "beta": 90.35}, "sites": [["Hf", "2a", 0, 0, 0], ["Zr", "4c", 0.2424, 0.2407, 0.6628], ["Sn", "2a", 0, 0.3305, 0], ["Sn", "2a", 0, 0.6678, 0], ["Sn", "4c", 0.2449, 0.9075, 0.6701], ["Sb", "4c", 0.2455, 0.574, 0.668]], "relaxed_in": "r²SCAN", "starting_structure": "a calculated one, made by putting other elements into a structure from the Materials Project or the Crystallography Open Database and relaxing it with the learned potential PET-OMat"}, "ground_state": {"method": "r²SCAN", "program": "dft", "energy_above_hull_meV_per_atom": 37, "magnetic_order": "none"}, "notes_on_the_results": {"notes": ["By Löwdin's projections, Sb's p orbital along the axis of Vzz holds 1.02 electrons, and the two across it 1.17 each on average. These counts move charge from anions to cations, so they compare only between sites with like neighbours, and to about 0.03 electron. In our tests an imbalance of under 0.2 electron followed the gradient poorly.", "At Hf, Zr, Sn1, Sn2 and Sn3, a coarser mesh of k-points may change the gradient by up to a quarter, or by 0.04 × 10²¹ V/m² where it is small.", "Where the asymmetry is near 1, Vzz's sign and axis say little."]}, "run_times": {"this_property": ["r²SCAN single point with electric field gradients, 2 runs (9 atoms): 39 s (1,008 k-points) and 61 s (1,920 k-points) on 16 vCPUs.", "r²SCAN single point (9 atoms, 486 k-points): 30 s on 16 vCPUs (Intel Xeon).", "Together these used 35 vCPU-minutes."]}}